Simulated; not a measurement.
{"what": "The passage of one Na atom through monolayer 1H-MoS₂ with a vacancy of one Mo and three of its S neighbours (cut from the upper face).", "series": ["Metals through monolayer 1H-MoS₂ with a vacancy of one Mo and three of its S neighbours (cut from the upper face) (the metal changes)", "Na through openings in monolayer 1H-MoS₂ (the opening changes)"], "method": "Plane-wave PAW DFT in our DFT code, with a smooth cutoff about 450 eV, Gaussian smearing of 0.01 eV, a dipole correction and a search for lower electronic states at each minimum and top. Structures, and every value that names no other method, are from r²SCAN+rVV10 on Γ alone, at its own lattice constant. The values of HSE06+rVV10, rev-vdW-DF2, RPBE are single points at those structures, and not their own minima or saddles. HSE06's rVV10 has our DFT code's own fitted damping. RPBE has no dispersion. Each value under energies includes the change that r²SCAN+rVV10 gave on a Γ-centred 3×3 k-mesh. The periodic cell is neutral, with one guest, and the sheet free-standing, with no substrate, metal film or field. Energies are static, with no zero-point or thermal terms, and with collinear spin and no spin–orbit coupling.", "search": "The learned potential PET-MAD-S 1.6 proposed the structures: it dropped the atom on up to ten spots of each face (or of one, where they're alike) and put it at 16 random places in the sheet, all within 2.4 Å of the defect's middle, and relaxed 11 ways through, of which 1 had its minima relaxed in DFT. The minima and tops given here were then relaxed in r²SCAN+rVV10, with every atom free and the cell fixed, the tops by a climbing elastic band. The atom was also dropped into the widest channel in r²SCAN+rVV10 itself. The path is the lowest over all those hops, which may be joined through copies by symmetry. Hops that looked far lower than the highest weren't climbed. No path was tried on which the atom stays behind in place of one of the sheet's, so a lower route may exist. The landings and the path were chosen on the coarser k-mesh. In choosing the deepest minimum, one more within 0.15 eV of the lowest was also compared on the finer one.", "lab_check": "The barriers are unchecked, as we found no measured one for a metal's passage through a known opening. Against related measurements, mostly on supported sheets or bulk crystals, r²SCAN+rVV10 missed two of our marks. Taking a top under the free atom's energy plus 0.3 eV as passable, it gave 4 of 5 reported outcomes (3 of them inferred with DFT's help), but not the only one that was blocked, Au at bilayer silica. For K on graphene it gave a binding 46% (0.46 eV) stronger, and a height just over 7% lower, than those on graphite, against marks of 25% and 7%. It met our marks on 6 bond lengths in graphene's holes (1.2% off on average; 4 are EXAFS fits of N-doped carbon powders) and on adatoms' sites and magnetism (5 of 6 right, but not Co's site).", "known_errors": "The search can miss a lower path or minimum. A second one, with other random starts and twice the effort, moved 5 of 58 random cases' barriers by over 0.1 eV: one down by 0.4 eV (53%), and four up by 8 to 14%. Another learned potential led DFT to a barrier over 0.1 eV lower in 2 of 27 (by 4 to 5%), and to such a deeper minimum in 1 of 28 (by 7% of its binding). Cells about twice as large moved 10 barriers by 0.05 eV on average (1.5% of their mean, but 45% of the smallest), and their binding energies by up to 7%, though the cases that depend most on the k-mesh weren't among them. In 4 cases VASP, on the same structures, differed by up to 0.02 eV in the barrier (at most 8%) and up to 0.13 eV in the binding energy (29% of that one).", "definitions": "A minimum counts if the guest has pulled none of the sheet's atoms from its place and lies within 3.2 Å of the defect's axis, or else only where no other was found. A landing is the lowest such one that an atom dropped from that side relaxed into, which can lie within the sheet, or at which the proposed paths stopped at over 2.1 Å from the middle on that side, if the way from there has the same top. A barrier is the path's top over that landing, so it leaves out the energy to get away again afterwards. The binding energy is the free atom's and the empty sheet's, less that of the deepest minimum that counts, which needn't lie on the path. A height is over the sheet's middle plane, as that lies about the atom. The solid metal is bcc Na.", "empty_sheet": {"cell": "Mo26S51", "unstrained_lattice_constant_A": 3.172, "faces_are_alike": false, "widest_straight_channel_radius_to_the_nuclei_A": 1.73, "cell_moment_muB": {"r²SCAN+rVV10": 0.0, "HSE06+rVV10": 0.0, "rev-vdW-DF2": 0.0, "RPBE": 0.0}, "highest_filled_and_lowest_empty_level_from_the_upper_vacuum_eV": {"r²SCAN+rVV10": [-5.88, -4.88], "HSE06+rVV10": [-6.18, -4.74]}, "about": "This is the lowest form that was found from starts near the plain cut. One whose atoms have hopped to other sites could be lower.", "largest_move_as_the_opening_relaxed_A": 2.43, "rebuilt": "Its lowest form that was found, which is used here, has moved one S from a height of -1.6 to 0.8 Å."}, "free_atom_moment_muB": {"r²SCAN+rVV10": 1.0, "HSE06+rVV10": 1.0, "rev-vdW-DF2": 1.0, "RPBE": 1.0}, "energies": {"barrier_from_above_eV": {"r²SCAN+rVV10": 1.73, "HSE06+rVV10": 1.57, "rev-vdW-DF2": 1.68, "RPBE": 1.72}, "barrier_from_below_eV": {"r²SCAN+rVV10": 1.74, "HSE06+rVV10": 1.58, "rev-vdW-DF2": 1.69, "RPBE": 1.73}, "binding_energy_eV": {"r²SCAN+rVV10": 2.54, "HSE06+rVV10": 2.52, "rev-vdW-DF2": 2.27, "RPBE": 2.05}, "top_over_the_free_atom_eV": {"r²SCAN+rVV10": -0.8, "HSE06+rVV10": -0.94, "rev-vdW-DF2": -0.58, "RPBE": -0.32}, "deepest_minimum_over_the_solid_metal_eV": {"r²SCAN+rVV10": -1.4}, "top_over_the_solid_metal_eV": {"r²SCAN+rVV10": 0.33}, "deepest_minimum_over_an_adatom_on_the_perfect_sheet_eV": {"r²SCAN+rVV10": -1.04, "HSE06+rVV10": -1.06, "rev-vdW-DF2": -1.08, "RPBE": -1.18}, "top_over_an_adatom_on_the_perfect_sheet_eV": {"r²SCAN+rVV10": 0.7, "HSE06+rVV10": 0.52, "rev-vdW-DF2": 0.61, "RPBE": 0.55}}, "agreement": {"barrier_from_above": "The 4 functionals span 0.16 eV (9% of r²SCAN+rVV10's value), and agree on the sign.", "binding_energy": "The 4 functionals span 0.49 eV (19% of r²SCAN+rVV10's value), and agree on the sign.", "top_over_the_free_atom": "The 4 functionals span 0.62 eV (77% of r²SCAN+rVV10's value), and agree on the sign."}, "rates": {"about": "log₁₀ of the passages a second of an atom at the upper landing, by Arrhenius's law with an assumed, and not calculated, attempt frequency of 10¹³ per second. It leaves out getting away on the far side, and the atom's leaving by easier ways.", "at_100_C": {"r²SCAN+rVV10": -10.4, "HSE06+rVV10": -8.2, "rev-vdW-DF2": -9.7, "RPBE": -10.2, "spread_in_decades": 2.2}, "at_400_C": {"r²SCAN+rVV10": 0.0, "HSE06+rVV10": 1.2, "rev-vdW-DF2": 0.4, "RPBE": 0.1, "spread_in_decades": 1.2}}, "landing_from_above": {"height_A": 2.48, "nearest_neighbours_A": {"S": [2.95], "Mo": [3.25, 3.31]}, "guest_hirshfeld_moment_muB": 0.01, "guest_bader_charge_e": 0.89, "largest_move_of_a_sheet_atom_A": 0.4, "cell_moment_muB": {"r²SCAN+rVV10": 1.0, "HSE06+rVV10": 1.0, "rev-vdW-DF2": 1.0, "RPBE": 1.0}, "highest_filled_and_lowest_empty_level_from_the_upper_vacuum_eV": {"r²SCAN+rVV10": [-5.07, -4.62], "HSE06+rVV10": [-5.43, -4.46]}}, "landing_from_below": {"height_A": -2.8, "nearest_neighbours_A": {"S": [2.86, 2.86], "Mo": [3.36, 3.36]}, "guest_hirshfeld_moment_muB": 0.02, "guest_bader_charge_e": 0.89, "largest_move_of_a_sheet_atom_A": 0.33, "cell_moment_muB": {"r²SCAN+rVV10": 1.0, "HSE06+rVV10": 1.0, "rev-vdW-DF2": 1.0, "RPBE": 1.0}, "highest_filled_and_lowest_empty_level_from_the_upper_vacuum_eV": {"r²SCAN+rVV10": [-5.47, -5.1], "HSE06+rVV10": [-5.78, -4.92]}}, "top_of_the_path": {"height_A": -0.46, "nearest_neighbours_A": {"S": [2.45, 2.47, 2.49], "Mo": [3.05, 3.1, 3.25, 3.34]}, "guest_hirshfeld_moment_muB": 0.02, "guest_bader_charge_e": 0.81, "largest_move_of_a_sheet_atom_A": 0.85, "cell_moment_muB": {"r²SCAN+rVV10": 1.0, "HSE06+rVV10": 1.0, "rev-vdW-DF2": 1.0, "RPBE": 1.0}, "highest_filled_and_lowest_empty_level_from_the_upper_vacuum_eV": {"r²SCAN+rVV10": [-5.77, -5.38], "HSE06+rVV10": [-6.03, -5.25]}, "energy_of_bending_the_sheet_alone_eV": 1.44}, "path": {"about": "From above to below, in r²SCAN+rVV10, without the finer mesh. Energies count from the landing from above, and the images' include the smearing's entropy.", "steps": [{"minimum_eV": 0.0, "height_A": 2.48, "nearest_neighbours_A": {"S": [2.95], "Mo": [3.25, 3.31]}}, {"hop": "climbed", "top_eV": 1.74, "images_height_A": [2.48, 2.27, 1.64, 0.94, 0.29, -0.46, -1.34, -2.21, -2.8], "images_eV": [0.0, 0.08, 0.33, 0.74, 1.35, 1.74, 1.3, 0.34, 0.0], "images_cell_moment_muB": [1.0, 1.0, 1.0, 1.0, 1.0, 1.0, 1.0, 1.0, 1.0]}, {"minimum_eV": 0.0, "height_A": -2.8, "nearest_neighbours_A": {"S": [2.86, 2.86], "Mo": [3.36, 3.36]}}], "crosses_this_far_from_the_axis_A": 0.2}, "structures": {"about": "Cartesian positions in Å, from r²SCAN+rVV10, of the guest and of 24 of the sheet's atoms about its way.", "cell": [[14.276, 8.242, 0.0], [-14.276, 8.242, 0.0], [0.0, 0.0, 17.0]], "empty": ["Mo 3.17 0.05 -0.02", "S 4.70 -0.86 1.54", "S 4.72 -0.91 -1.57", "S -3.02 1.74 1.44", "S -3.20 1.85 -1.69", "S 1.18 -0.68 0.83", "Mo -1.60 2.76 -0.19", "S 0.07 1.60 -1.20", "S -1.56 4.50 1.46", "Mo 1.65 2.79 -0.08", "S 3.13 1.86 1.53", "S 3.20 1.80 -1.61", "S 1.57 4.56 1.51", "S 1.64 4.57 -1.62", "Mo -1.59 -2.82 -0.08", "S -0.04 -3.64 1.53", "S 0.04 -3.67 -1.61", "Mo 1.54 -2.77 -0.02", "S 3.09 -3.64 1.54", "S 3.15 -3.63 -1.57", "S -3.16 -3.64 1.51", "S -4.68 -0.89 1.46", "Mo -3.19 0.00 -0.19", "S -1.35 -0.86 -1.20"], "landing_from_above": ["Na 0.06 1.63 2.43", "Mo 3.17 -0.02 0.01", "S 4.72 -0.88 1.56", "S 4.72 -0.94 -1.56", "S -2.92 1.73 1.42", "S -3.17 1.82 -1.70", "S 1.21 -0.68 1.00", "Mo -1.53 2.78 -0.25", "S 0.06 1.76 -1.57", "S -1.52 4.50 1.43", "Mo 1.54 2.82 -0.20", "S 3.02 1.87 1.48", "S 3.18 1.74 -1.62", "S 1.53 4.55 1.46", "S 1.63 4.63 -1.68", "Mo -1.58 -2.81 -0.05", "S -0.05 -3.65 1.57", "S 0.04 -3.65 -1.59", "Mo 1.53 -2.75 0.02", "S 3.09 -3.65 1.56", "S 3.14 -3.62 -1.54", "S -3.18 -3.64 1.53", "S -4.67 -0.90 1.47", "Mo -3.17 -0.03 -0.18", "S -1.25 -0.81 -1.07"], "landing_from_below": ["Na 1.17 -0.68 -2.59", "Mo 3.16 -0.03 0.04", "S 4.74 -0.88 1.57", "S 4.71 -0.95 -1.55", "S -3.01 1.74 1.43", "S -3.21 1.85 -1.72", "S 1.26 -0.73 1.14", "Mo -1.61 2.75 -0.20", "S 0.07 1.63 -1.30", "S -1.56 4.49 1.44", "Mo 1.61 2.80 -0.10", "S 3.09 1.86 1.53", "S 3.16 1.73 -1.59", "S 1.55 4.57 1.50", "S 1.63 4.58 -1.64", "Mo -1.62 -2.79 -0.10", "S -0.07 -3.61 1.53", "S 0.09 -3.60 -1.59", "Mo 1.61 -2.72 0.04", "S 3.13 -3.66 1.57", "S 3.18 -3.60 -1.55", "S -3.18 -3.63 1.50", "S -4.67 -0.90 1.44", "Mo -3.18 0.02 -0.21", "S -1.38 -0.87 -1.30"], "top_of_the_path": ["Na 0.26 -0.09 -0.40", "Mo 3.26 -0.10 0.18", "S 4.84 -0.91 1.68", "S 4.73 -0.98 -1.47", "S -2.93 1.72 1.32", "S -3.23 1.86 -1.78", "S 1.57 -0.91 1.55", "Mo -1.59 2.85 -0.32", "S 0.04 1.99 -1.71", "S -1.54 4.51 1.39", "Mo 1.57 2.89 -0.21", "S 3.01 1.90 1.51", "S 3.15 1.64 -1.54", "S 1.52 4.58 1.46", "S 1.65 4.68 -1.70", "Mo -1.67 -2.80 -0.16", "S -0.11 -3.59 1.53", "S 0.14 -3.58 -1.54", "Mo 1.69 -2.78 0.15", "S 3.19 -3.73 1.68", "S 3.21 -3.61 -1.48", "S -3.20 -3.62 1.48", "S -4.67 -0.91 1.41", "Mo -3.25 -0.03 -0.30", "S -1.65 -1.01 -1.63"]}, "run_times": ["relaxation with r²SCAN+rVV10 in our DFT code (3 atoms): 6 s on 8 vCPUs (AMD EPYC).", "starting structures, relaxed by the learned potential PET-MAD-S 1.6 (77 atoms): 66 s on 4 vCPUs (AMD EPYC).", "r²SCAN+rVV10 relaxations in our DFT code, with searches for lower electronic states, 35 runs (77 to 78 atoms): 94 to 564 s each on 16 vCPUs (AMD EPYC).", "a search for resting places and paths, by the learned potential PET-MAD-S 1.6 (78 atoms): 762 s on 8 vCPUs (AMD EPYC).", "r²SCAN+rVV10 climbing elastic band in our DFT code, with a search for lower electronic states at its top (78 atoms): 2,671 s on 16 vCPUs (AMD EPYC).", "single points in our DFT code, with searches for lower electronic states, by r²SCAN+rVV10, rev-vdW-DF2, RPBE, 6 runs (1 to 78 atoms): 30 to 2,411 s each on 16 vCPUs (AMD EPYC, AMD EPYC 9755).", "HSE06+rVV10 single point in our DFT code, started from r²SCAN+rVV10's, with searches for lower electronic states, 5 runs (1 to 78 atoms): 17 to 110 s each on one H200.", "single points in our DFT code, with searches for lower electronic states, by r²SCAN+rVV10 (77 atoms): 344 s on 16 vCPUs (AMD EPYC).", "r²SCAN+rVV10 relaxation of the solid metal in our DFT code (1 atoms): 9 s on 8 vCPUs (AMD EPYC)."]}